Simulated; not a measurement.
{"formula": "NaU3O8", "space_group": "P-62m", "property": "refractive index and optical absorption", "method": {"name": "r²SCAN+U by independent particles, moved to HSE06's gap, without excitons, local fields, phonons or spin–orbit coupling", "program": "dft", "known_error": "We have no test on magnets, and in our tests on 54 other crystals with direct gaps over 1.2 eV, it missed the refractive index measured below the gap by 3% on average."}, "notes": ["In a magnet one shift for all transitions is crude, and those within an ion's own shell, which colour many such crystals, are missing. With uranium, spin–orbit coupling could lower the edge by anything from almost nothing to about 1.2 eV, and no value from this spectrum is corrected for that. If p, d or f levels of uranium form a band edge, spin–orbit coupling mixes them, which can brighten a weak or forbidden transition, though not one that parity forbids, and can shrink the spread between polarisations. r²SCAN+U misplaces the f levels of uranium, so the transitions from or to them are unreliable.", "Spin–orbit coupling, which is left out, splits a partly filled f shell, and may change the gap and this spectrum markedly.", "The onsets share the error of HSE06's gap. We have no test on such magnets, and in our tests on four magnetic dioxides of actinides HSE06 missed the measured gap by 0.3 eV on average.", "The remaining notes are on the crystal's structure and ground state.", "The ground state's moments on uranium are the spins alone, without the orbital moments that spin–orbit coupling brings. The real moments on uranium, and their order, may be quite different, or they may vanish.", "In our tests on UO₂, CeO₂ and CeF₃, the gap in r²SCAN+U was about 1 to 3 eV too narrow (against the measured gaps in Chen and Kaltsoyannis, J. Phys. Chem. C 126, 11426, 2022; Lukens et al., Chemical Science, 2023; and Itoh et al., Journal of Luminescence, 2009).", "With spin–orbit coupling a gap in r²SCAN+U is usually too narrow, so it needn't be nearer the real one than the gap without.", "r²SCAN+U can choose the wrong magnetic order, or give one to a crystal that really has none."], "caution": "Some of these results are doubtful; see the notes after them.", "values": {"refractive_index_at_long_wavelengths": 2.16, "electronic_permittivity": 4.66, "refractive_index_at_589_nm": 2.23, "refractive_index_at_589_nm_by_polarisation": {"across c": 2.22, "along c": 2.25}, "birefringence_at_long_wavelengths": 0.034, "birefringence_at_589_nm": 0.022, "abbe_number": 21, "onset_of_direct_absorption_at_1_per_μm_eV": 3.65, "onset_above_band_gap_eV": 0.41, "onset_of_direct_absorption_at_10_per_μm_eV": 4.41, "direct_absorption_at_589_nm_per_μm": 0, "efficiency_of_an_ideal_solar_cell_0.5_μm_thick_by_direct_absorption_percent": 0.7}, "structure": {"cell": {"a": 6.904, "c": 4.212}, "sites": [["Na", "1a", 0, 0, 0], ["U", "3g", 0.3596, 0, 0.5], ["O", "2d", "1/3", "2/3", 0.5], ["O", "3f", 0.3439, 0, 0], ["O", "3g", 0.7604, 0, 0.5]], "relaxed_in": "r²SCAN+U (U = 1 eV on uranium)", "starting_structure": "a calculated one from the Materials Project"}, "ground_state": {"method": "r²SCAN+U", "program": "dft", "energy_above_hull_meV_per_atom": 16, "magnetic_order": "antiferromagnetic"}, "notes_on_the_results": {"notes": ["Every transition is moved up by 1.37 eV, which makes the least direct gap 3.24 eV, as in HSE06. That is also its band gap.", "The transition across r²SCAN+U's least direct gap is forbidden or nearly so: its Kane energy 2|p|²/m is under 0.01 eV. The first transition at that point whose mean Kane energy is 1 eV or more lies 1.20 eV higher.", "Direct absorption that is under 1 per μm, but can still matter in a thick piece, begins at the least direct gap of 3.24 eV.", "Some polarisation reaches 1 per μm at 3.64 eV, and at 3.82 eV all of them do, a spread of 0.18 eV. By axis, it is first reached at 3.64 eV across c and 3.82 eV along c.", "Up to 10 eV, the mean ε₂, smoothed by 0.1 eV, has peaks of 5.3 at 5.4 eV, 5.2 at 7.3 eV and 4.8 at 8.2 eV.", "The order of its spins splits polarisations that the given structure makes alike, so the spread of the onsets is unsure, and the birefringence may owe something to that order.", "The remaining notes are on the crystal's structure and ground state.", "Another structure of this formula, one built by analogy in space group Cmmm, lies 12 meV per atom below the crystal."]}, "run_times": {"this_property": ["HSE06 single point with band energies, 2 runs (24 atoms, 3×3×3 k-mesh, bands at 5 k-points, spin-polarised): 6.6 to 8.4 min each on 16 vCPUs (Intel Xeon).", "PBEsol+U single point, 2 runs (24 atoms, 18 k-points, spin-polarised): 49 s each on 4 vCPUs (Intel Xeon).", "PBEsol+U search for the lowest filling of the orbitals (24 atoms, 18 k-points, spin-polarised, light settings): 3.2 min on 4 vCPUs (Intel Xeon).", "r²SCAN+U single point with independent-particle optics, 2 runs (24 atoms, 180 k-points, spin-polarised): 3.3 min (1 k-point for the optics, 107 empty bands) and 50 min (146 empty bands, k·p interpolation between the k-points) on 16 vCPUs (Intel Xeon).", "Together these used 18 vCPU-hours."]}}